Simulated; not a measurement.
{"series": "Responses to fields and strains: Al0.67Sc0.33N with n Hf on cation sites and n C on anion sites, in a cell of 48 formula units, stress-free", "what_changes": "the number n", "about": "These values are gathered from the members' own records, and the series may have further members that aren't given here. A pair of members is compared in the methods that have both. The methods disagree on it if two put it in opposite orders, each by more than any stated margin, and it's otherwise too close to tell if one is within that margin. Signs are counted likewise. A percentage is null where the mean size is within the margin. Agreement between methods doesn't show that they're right.", "quantities": [{"quantity": "the wurtzite phase's static permittivity along c", "methods_and_checks": ["DFT, for one domain at 0 K, from structures that the learned potential PET-MAD proposed. Each functional has its own relaxations. Against measurements, the static permittivity of stress-free cells in r²SCAN+rVV10 had errors of −35 to +15% (9 values) in AlN and its alloys."], "members": [{"member": "n = 0 (Al32Sc16N48)", "r²SCAN+rVV10": 12.93, "r²SCAN": 12.89, "PBEsol": 13.91, "LDA": 13.76, "HSE06": 12.78}, {"member": "n = 1 (Al31Sc16HfCN47)", "r²SCAN+rVV10": 13.85, "r²SCAN": 13.78, "PBEsol": 15.02, "LDA": 14.92, "HSE06": 13.7}, {"member": "n = 2 (Al30Sc16Hf2C2N46)", "r²SCAN+rVV10": 14.96, "r²SCAN": 14.9, "PBEsol": 16.29, "LDA": 16.18, "HSE06": 14.78}, {"member": "n = 4 (Al28Sc16Hf4C4N44)", "r²SCAN+rVV10": 16.46, "r²SCAN": 16.39, "PBEsol": 18.17, "LDA": 18.16, "HSE06": 16.28}], "agreement": {"margin": 0.05, "all methods": {"on_each_member's_sign": {"agree": 4, "disagree": 0}, "on_each_pair's_order": {"agree": 6, "disagree": 0}}, "r²SCAN against r²SCAN+rVV10": {"on_each_member's_sign": {"agree": 4, "disagree": 0}, "on_each_pair's_order": {"agree": 6, "disagree": 0}, "mean_difference": -0.06, "mean_absolute_difference_as_percent_of_the_mean_size": 0.4, "mean_absolute_difference_in_changes_between_members_as_percent_of_their_mean_size": 0.9}, "PBEsol against r²SCAN+rVV10": {"on_each_member's_sign": {"agree": 4, "disagree": 0}, "on_each_pair's_order": {"agree": 6, "disagree": 0}, "mean_difference": 1.3, "mean_absolute_difference_as_percent_of_the_mean_size": 8.9, "mean_absolute_difference_in_changes_between_members_as_percent_of_their_mean_size": 20.1}, "LDA against r²SCAN+rVV10": {"on_each_member's_sign": {"agree": 4, "disagree": 0}, "on_each_pair's_order": {"agree": 6, "disagree": 0}, "mean_difference": 1.2, "mean_absolute_difference_as_percent_of_the_mean_size": 8.3, "mean_absolute_difference_in_changes_between_members_as_percent_of_their_mean_size": 23.6}, "HSE06 against r²SCAN+rVV10": {"on_each_member's_sign": {"agree": 4, "disagree": 0}, "on_each_pair's_order": {"agree": 6, "disagree": 0}, "mean_difference": -0.165, "mean_absolute_difference_as_percent_of_the_mean_size": 1.1, "mean_absolute_difference_in_changes_between_members_as_percent_of_their_mean_size": 1.0}}}, {"quantity": "the wurtzite phase's e33, in C/m²", "methods_and_checks": ["DFT, for one domain at 0 K, from structures that the learned potential PET-MAD proposed. Each functional has its own relaxations. Against measurements, the constants e of stress-free cells in r²SCAN+rVV10 had errors of −13 to +24% (14 values) in AlN and its alloys."], "members": [{"member": "n = 0 (Al32Sc16N48)", "r²SCAN+rVV10": 2.52, "r²SCAN": 2.41, "PBEsol": 2.69, "LDA": 2.85, "HSE06": 2.53}, {"member": "n = 1 (Al31Sc16HfCN47)", "r²SCAN+rVV10": 2.76, "r²SCAN": 2.63, "PBEsol": 2.97, "LDA": 3.15, "HSE06": 2.77}, {"member": "n = 2 (Al30Sc16Hf2C2N46)", "r²SCAN+rVV10": 2.86, "r²SCAN": 2.74, "PBEsol": 3.1, "LDA": 3.28, "HSE06": 2.88}, {"member": "n = 4 (Al28Sc16Hf4C4N44)", "r²SCAN+rVV10": 3.04, "r²SCAN": 2.92, "PBEsol": 3.36, "LDA": 3.56, "HSE06": 3.07}], "agreement": {"margin": 0.015, "all methods": {"on_each_member's_sign": {"agree": 4, "disagree": 0}, "on_each_pair's_order": {"agree": 6, "disagree": 0}}, "r²SCAN against r²SCAN+rVV10": {"on_each_member's_sign": {"agree": 4, "disagree": 0}, "on_each_pair's_order": {"agree": 6, "disagree": 0}, "mean_difference": -0.12, "mean_absolute_difference_as_percent_of_the_mean_size": 4.3, "mean_absolute_difference_in_changes_between_members_as_percent_of_their_mean_size": 3.6}, "PBEsol against r²SCAN+rVV10": {"on_each_member's_sign": {"agree": 4, "disagree": 0}, "on_each_pair's_order": {"agree": 6, "disagree": 0}, "mean_difference": 0.235, "mean_absolute_difference_as_percent_of_the_mean_size": 8.4, "mean_absolute_difference_in_changes_between_members_as_percent_of_their_mean_size": 28.9}, "LDA against r²SCAN+rVV10": {"on_each_member's_sign": {"agree": 4, "disagree": 0}, "on_each_pair's_order": {"agree": 6, "disagree": 0}, "mean_difference": 0.415, "mean_absolute_difference_as_percent_of_the_mean_size": 14.8, "mean_absolute_difference_in_changes_between_members_as_percent_of_their_mean_size": 36.1}, "HSE06 against r²SCAN+rVV10": {"on_each_member's_sign": {"agree": 4, "disagree": 0}, "on_each_pair's_order": {"agree": 6, "disagree": 0}, "mean_difference": 0.0175, "mean_absolute_difference_as_percent_of_the_mean_size": 0.6, "mean_absolute_difference_in_changes_between_members_as_percent_of_their_mean_size": 4.2}}}, {"quantity": "the wurtzite phase's d33 with its plane clamped, in pm/V", "methods_and_checks": ["DFT, for one domain at 0 K, from structures that the learned potential PET-MAD proposed. Each functional has its own relaxations. Against measurements, the constants d of stress-free cells in r²SCAN+rVV10 had errors of −22 to +28% (9 values) in AlN and its alloys."], "members": [{"member": "n = 0 (Al32Sc16N48)", "r²SCAN+rVV10": 12.06, "r²SCAN": 11.32, "PBEsol": 14.52, "LDA": 15.29, "HSE06": 12.17}, {"member": "n = 1 (Al31Sc16HfCN47)", "r²SCAN+rVV10": 14.0, "r²SCAN": 13.11, "PBEsol": 17.22, "LDA": 17.99, "HSE06": 14.25}, {"member": "n = 2 (Al30Sc16Hf2C2N46)", "r²SCAN+rVV10": 14.85, "r²SCAN": 13.96, "PBEsol": 18.48, "LDA": 19.11, "HSE06": 15.14}, {"member": "n = 4 (Al28Sc16Hf4C4N44)", "r²SCAN+rVV10": 16.69, "r²SCAN": 15.75, "PBEsol": 21.41, "LDA": 22.24, "HSE06": 17.05}], "agreement": {"margin": 0.05, "all methods": {"on_each_member's_sign": {"agree": 4, "disagree": 0}, "on_each_pair's_order": {"agree": 6, "disagree": 0}}, "r²SCAN against r²SCAN+rVV10": {"on_each_member's_sign": {"agree": 4, "disagree": 0}, "on_each_pair's_order": {"agree": 6, "disagree": 0}, "mean_difference": -0.865, "mean_absolute_difference_as_percent_of_the_mean_size": 6.0, "mean_absolute_difference_in_changes_between_members_as_percent_of_their_mean_size": 4.1}, "PBEsol against r²SCAN+rVV10": {"on_each_member's_sign": {"agree": 4, "disagree": 0}, "on_each_pair's_order": {"agree": 6, "disagree": 0}, "mean_difference": 3.51, "mean_absolute_difference_as_percent_of_the_mean_size": 24.4, "mean_absolute_difference_in_changes_between_members_as_percent_of_their_mean_size": 48.8}, "LDA against r²SCAN+rVV10": {"on_each_member's_sign": {"agree": 4, "disagree": 0}, "on_each_pair's_order": {"agree": 6, "disagree": 0}, "mean_difference": 4.26, "mean_absolute_difference_as_percent_of_the_mean_size": 29.6, "mean_absolute_difference_in_changes_between_members_as_percent_of_their_mean_size": 49.1}, "HSE06 against r²SCAN+rVV10": {"on_each_member's_sign": {"agree": 4, "disagree": 0}, "on_each_pair's_order": {"agree": 6, "disagree": 0}, "mean_difference": 0.252, "mean_absolute_difference_as_percent_of_the_mean_size": 1.8, "mean_absolute_difference_in_changes_between_members_as_percent_of_their_mean_size": 5.4}}}, {"quantity": "the wurtzite phase's thickness coupling kt², in %", "methods_and_checks": ["DFT, for one domain at 0 K, from structures that the learned potential PET-MAD proposed. Each functional has its own relaxations. Against measurements, the coupling of stress-free cells in r²SCAN+rVV10 had errors of −4 to +94% (7 values) in AlN and its alloys."], "members": [{"member": "n = 0 (Al32Sc16N48)", "r²SCAN+rVV10": 21.0, "r²SCAN": 19.3, "PBEsol": 24.0, "LDA": 26.4, "HSE06": 21.4}, {"member": "n = 1 (Al31Sc16HfCN47)", "r²SCAN+rVV10": 23.9, "r²SCAN": 22.0, "PBEsol": 27.8, "LDA": 30.0, "HSE06": 24.6}, {"member": "n = 2 (Al30Sc16Hf2C2N46)", "r²SCAN+rVV10": 24.3, "r²SCAN": 22.5, "PBEsol": 28.4, "LDA": 30.4, "HSE06": 25.0}, {"member": "n = 4 (Al28Sc16Hf4C4N44)", "r²SCAN+rVV10": 25.8, "r²SCAN": 24.1, "PBEsol": 30.9, "LDA": 33.0, "HSE06": 26.6}], "agreement": {"margin": 0.15, "all methods": {"on_each_member's_sign": {"agree": 4, "disagree": 0}, "on_each_pair's_order": {"agree": 6, "disagree": 0}}, "r²SCAN against r²SCAN+rVV10": {"on_each_member's_sign": {"agree": 4, "disagree": 0}, "on_each_pair's_order": {"agree": 6, "disagree": 0}, "mean_difference": -1.77, "mean_absolute_difference_as_percent_of_the_mean_size": 7.5, "mean_absolute_difference_in_changes_between_members_as_percent_of_their_mean_size": 4.7}, "PBEsol against r²SCAN+rVV10": {"on_each_member's_sign": {"agree": 4, "disagree": 0}, "on_each_pair's_order": {"agree": 6, "disagree": 0}, "mean_difference": 4.02, "mean_absolute_difference_as_percent_of_the_mean_size": 16.9, "mean_absolute_difference_in_changes_between_members_as_percent_of_their_mean_size": 43.9}, "LDA against r²SCAN+rVV10": {"on_each_member's_sign": {"agree": 4, "disagree": 0}, "on_each_pair's_order": {"agree": 6, "disagree": 0}, "mean_difference": 6.2, "mean_absolute_difference_as_percent_of_the_mean_size": 26.1, "mean_absolute_difference_in_changes_between_members_as_percent_of_their_mean_size": 36.5}, "HSE06 against r²SCAN+rVV10": {"on_each_member's_sign": {"agree": 4, "disagree": 0}, "on_each_pair's_order": {"agree": 6, "disagree": 0}, "mean_difference": 0.65, "mean_absolute_difference_as_percent_of_the_mean_size": 2.7, "mean_absolute_difference_in_changes_between_members_as_percent_of_their_mean_size": 8.1}}}, {"quantity": "the wurtzite phase's C33, in GPa", "methods_and_checks": ["DFT, for one domain at 0 K, from structures that the learned potential PET-MAD proposed. Each functional has its own relaxations. Against measurements, the stiffness of stress-free cells in r²SCAN+rVV10 had errors of −16 to +14% (19 values) in AlN and its alloys."], "members": [{"member": "n = 0 (Al32Sc16N48)", "r²SCAN+rVV10": 209.0, "r²SCAN": 213.0, "PBEsol": 185.0, "LDA": 187.0, "HSE06": 208.0}, {"member": "n = 1 (Al31Sc16HfCN47)", "r²SCAN+rVV10": 197.0, "r²SCAN": 201.0, "PBEsol": 172.0, "LDA": 175.0, "HSE06": 195.0}, {"member": "n = 2 (Al30Sc16Hf2C2N46)", "r²SCAN+rVV10": 193.0, "r²SCAN": 196.0, "PBEsol": 168.0, "LDA": 171.0, "HSE06": 190.0}, {"member": "n = 4 (Al28Sc16Hf4C4N44)", "r²SCAN+rVV10": 182.0, "r²SCAN": 185.0, "PBEsol": 157.0, "LDA": 160.0, "HSE06": 180.0}], "agreement": {"margin": 1.5, "all methods": {"on_each_member's_sign": {"agree": 4, "disagree": 0}, "on_each_pair's_order": {"agree": 6, "disagree": 0}}, "r²SCAN against r²SCAN+rVV10": {"on_each_member's_sign": {"agree": 4, "disagree": 0}, "on_each_pair's_order": {"agree": 6, "disagree": 0}, "mean_difference": 3.5, "mean_absolute_difference_as_percent_of_the_mean_size": 1.8, "mean_absolute_difference_in_changes_between_members_as_percent_of_their_mean_size": 4.7}, "PBEsol against r²SCAN+rVV10": {"on_each_member's_sign": {"agree": 4, "disagree": 0}, "on_each_pair's_order": {"agree": 6, "disagree": 0}, "mean_difference": -24.8, "mean_absolute_difference_as_percent_of_the_mean_size": 12.7, "mean_absolute_difference_in_changes_between_members_as_percent_of_their_mean_size": 3.5}, "LDA against r²SCAN+rVV10": {"on_each_member's_sign": {"agree": 4, "disagree": 0}, "on_each_pair's_order": {"agree": 6, "disagree": 0}, "mean_difference": -22.0, "mean_absolute_difference_as_percent_of_the_mean_size": 11.3, "mean_absolute_difference_in_changes_between_members_as_percent_of_their_mean_size": 0.0}, "HSE06 against r²SCAN+rVV10": {"on_each_member's_sign": {"agree": 4, "disagree": 0}, "on_each_pair's_order": {"agree": 6, "disagree": 0}, "mean_difference": -2.0, "mean_absolute_difference_as_percent_of_the_mean_size": 1.0, "mean_absolute_difference_in_changes_between_members_as_percent_of_their_mean_size": 7.1}}}]}